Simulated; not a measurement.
{"formula": "Sr2Zn", "space_group": "I4/mmm", "property": "relaxed structure and formation energy", "method": {"name": "r²SCAN", "program": "dft", "known_error": "On layered and molecular crystals in our tests, it missed measured formation enthalpies by 0.09 eV per atom on average, and without dispersion forces made volumes 4% too large. Its competing phases and elements may have used any of our builds. Put on one zero, their energies agreed within 0.13 meV per atom in nine of ten, but about one magnetic run in fifty ended in another state."}, "notes": ["A learned potential took the relaxation's first steps, and DFT finished it. No distortion of lower symmetry was looked for, except any that an order of spins or orbitals brings, so the crystal may be unstable against one.", "The states at the Fermi level are averaged over about 0.1 eV."], "caution": "Some of these results are doubtful; see the notes after them.", "values": {"formation_energy_eV_per_atom": null, "cohesive_energy_eV_per_atom": 1.82, "band_gap_eV": 0.0, "states_at_fermi_level_per_eV_per_atom": 0.48, "unenhanced_sommerfeld_coefficient_mJ_per_K2_per_mol_of_atoms": 1.13, "density_g_per_cm3": 3.54, "volume_Å3_per_atom": 37.64, "magnetic_order": "antiferromagnetic", "kind_of_order_is_decided_in_this_method": true, "net_moment_μB_per_formula_unit": 0.0, "dimensions_of_bonding": 2, "is_polar": false, "nearest_neighbours_Å": {"Sr–Zn": 3.36}, "neighbours": {"Sr": "4 Zn at 3.36 Å and 5 Sr (1 at 3.73 and 4 at 3.96 Å)", "Zn": "8 Sr at 3.36 Å [cube]"}, "shortest_distances_of_other_pairs_Å": {"Zn–Zn": 3.96}, "energy_above_hull_meV_per_atom": null}, "structure": {"cell": {"a": 3.958, "c": 14.412}, "sites": [["Sr", "4e", 0, 0, 0.3706], ["Zn", "2a", 0, 0, 0]], "relaxed_in": "r²SCAN", "before_relaxation": {"source": "a calculated one from the Open Quantum Materials Database", "space_group": "I4/mmm", "cell": {"a": 3.965, "c": 14.14}, "sites": [["Sr", "4e", 0, 0, 0.3674], ["Zn", "2a", 0, 0, 0]]}}, "notes_on_the_results": {"notes": ["The energy above the hull has no value, since the competing phases weren't searched for spins that no one atom holds, which could lower them too. Nor were the elements, so the formation energy, which such spins could change by much of its size, has no value either.", "The strongest bonds, judged by their lengths, form layers, and the shortest contact between those is Sr–Sr at 4.46 Å.", "The spin density's absolute value adds up to 0.51 μB per formula unit, and the moments within atomic spheres, without their signs, to 0.04. Before it's relaxed, this state lies 3.9 meV per atom below the one without spin, and 3.9 on a finer k-mesh. DFT often gives a metal weak moments that the real one lacks, so this one's may not be real.", "The Sr–Sr contact of 4.46 Å isn't counted as a bond, but is at most 5% longer than the bonds in Sr metal, so the crystal's bonding may well be three-dimensional after all."]}, "run_times": {"relaxation_and_ground_state": ["The learned potential PET-MAD, first guess at the structure, which DFT may not use (3 atoms): 13 s on 4 vCPUs (Intel Xeon).", "r²SCAN single point, 24 runs: from 5 s (3 atoms, 400 k-points, light settings) to 5.5 min (3 atoms, 4,608 k-points, spin-polarised) on 4 vCPUs, summing to 14 min.", "r²SCAN relaxation, 2 runs (3 atoms, 5 steps): 20 s (400 k-points) and 2.2 min (1,944 k-points, spin-polarised) on 4 vCPUs.", "r²SCAN relaxation (3 atoms, 1,944 k-points, 5 steps): 9 s on 16 vCPUs (AMD EPYC).", "r²SCAN single point with band energies (3 atoms, 1,944 k-points, bands at 172 k-points, spin-polarised): 74 s on 4 vCPUs (Intel Xeon).", "Together these used 74 vCPU-minutes."]}}